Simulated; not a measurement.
{"formula": "IrSi3P2", "space_group": "P1", "property": "spin–orbit splittings at the band edges", "method": {"name": "r²SCAN with spin–orbit coupling", "program": "dft", "known_error": "In our tests on 11 semiconductors with no atom heavier than tellurium, r²SCAN's split-off energies were typically 5% under the measured ones (in Carrier and Wei, arXiv:cond-mat/0403409), while its gaps are usually too narrow, and its spin splittings have had only one test against measurement (Sakano et al., arXiv:1205.3005)."}, "notes": ["The bands, and so the gap, were made self-consistent with spin–orbit coupling, with no atom moved.", "Coordinates of k are in the reciprocal axes of the conventional cell."], "caution": "Some of these results are doubtful; see the notes after them.", "values": {"r²SCAN_gap_without_the_coupling_eV": 0.63, "r²SCAN_gap_with_the_coupling_eV": 0.63, "valence_top_at": "near k = (0.33, −0.62, 0.25)", "conduction_bottom_at": "near k = (0, 0.01, −0.01)", "valence_spin_splitting_meV": 40, "conduction_spin_splitting_meV": 3, "conduction_spin_splitting_coefficient_α_eV_Å": 0.25}, "structure": {"cell": {"a": 5.12, "b": 5.512, "c": 7.581, "alpha": 94.83, "beta": 93.4, "gamma": 109.32}, "sites": [["Ir", "1a", 0, 0, 0], ["Ir", "1a", 0.1248, 0.2476, 0.3958], ["Si", "1a", 0.1921, 0.7263, 0.8242], ["Si", "1a", 0.339, 0.998, 0.2262], ["Si", "1a", 0.4796, 0.2811, 0.6398], ["Si", "1a", 0.6946, 0.6108, 0.0847], ["Si", "1a", 0.7762, 0.2468, 0.1703], ["Si", "1a", 0.8132, 0.8711, 0.4942], ["P", "1a", 0.3161, 0.3879, 0.8979], ["P", "1a", 0.4302, 0.6502, 0.3099], ["P", "1a", 0.6303, 0.965, 0.7504], ["P", "1a", 0.9207, 0.5218, 0.5714]], "relaxed_in": "r²SCAN", "starting_structure": "a calculated one from the Alexandria database"}, "ground_state": {"method": "r²SCAN", "program": "dft", "energy_above_hull_meV_per_atom": 84, "magnetic_order": "none"}, "notes_on_the_results": {"notes": ["r²SCAN's gap with the coupling, 0.63 eV, is well under HSE06's with spin–orbit coupling, 1.08, which can make the spin splittings many times too large.", "Without the coupling, neither edge is a threefold level that lies clear of the other bands, so no split-off energy is given.", "Spins at the valence edge: the band's two branches lie 40 meV apart, with their spins roughly along [0 1 2]. The edge is a valley away from the k-points at which time reversal makes them meet, so it has no linear coefficient. Of such points the band comes nearest to the edge at the zone-boundary point k = (0.5, 0, 0), 259 meV lower, near which its branches part by 2αk, with α of 0.14 eV Å roughly along [3 1 −2], 0.09 roughly along [0 1 0], and next to nothing at right angles to both.", "Spins at the conduction edge: the band's two branches lie 2.6 meV apart. The edge lies 0.015 Å⁻¹ from Γ, where time reversal makes them meet, and under 1 meV lower than the band there. Near Γ they part by 2αk, with a linear coefficient α of 0.25 eV Å roughly along [3 2 2] and 0.08 across it. The edge's offset is partly in a direction with less splitting, and parts the levels only as 0.005 Å⁻¹ would at the largest α. The spins mix Rashba's pattern with Dresselhaus's. Their component along any one axis makes up at most 88% of their squared length, with each direction of k weighted by its splitting squared. Rashba's pattern makes up 53% of the spins' squared length, with the same weights.", "The remaining notes are on the crystal's structure and ground state.", "At its size, the gap in r²SCAN is typically 20 to 40% too narrow, by our tests, and can be under half the real one."]}, "run_times": {"this_property": ["r²SCAN+SOC single point with band energies (12 atoms, 80 k-points, with a search for the band edges over many further k-points): 36 s on 16 vCPUs (AMD EPYC)."]}}